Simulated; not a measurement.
{"formula": "BiGaS3", "space_group": "Ama2", "property": "relaxed structure and formation energy", "method": {"name": "r²SCAN+rVV10", "program": "dft", "known_error": "On layered crystals in our tests, it missed measured formation enthalpies by 0.08 eV per atom and volumes by 1.9% on average. Its competing phases and elements may have used any of our builds. Put on one zero, their energies agreed within 0.13 meV per atom in nine of ten, but about one magnetic run in fifty ended in another state."}, "notes": ["The values with spin–orbit coupling rest on a further run, with no atom moved. All the others leave it out. In our tests on four compounds of Pb, formation energies lay 0.12 eV per atom below measured enthalpies on average without the coupling, and 0.03 below with it.", "The hull is built from a list of measured and predicted phases of these elements, in the same method. Most of those were relaxed by a learned potential and then loosely by DFT, which in a few left the potential's cell as it was.", "Without spin–orbit coupling, which lowers free atoms of Tl, Pb, Bi and Po, the cohesive energy is too high.", "A label such as S1 counts that element's sites, in the structure's order.", "Without spin–orbit coupling, the gap in r²SCAN+rVV10 of a compound of Pb, Bi or Po can be far wider than the real one, as it is in PbTe and Bi₂Te₃.", "With spin–orbit coupling a gap in r²SCAN+rVV10 is usually too narrow, so it needn't be nearer the real one than the gap without."], "caution": "Some of these results are doubtful; see the notes after them.", "values": {"formation_energy_eV_per_atom": -0.591, "energy_above_hull_meV_per_atom": 43, "cohesive_energy_eV_per_atom": 3.55, "band_gap_eV": 1.97, "gap_is_direct": false, "least_direct_gap_eV": 2.04, "density_g_per_cm3": 4.87, "volume_Å3_per_atom": 25.55, "magnetic_order": "none", "formation_energy_with_spin_orbit_eV_per_atom": -0.525, "band_gap_with_spin_orbit_eV": 1.56, "least_direct_gap_with_spin_orbit_eV": 1.66, "dimensions_of_bonding": 2, "is_polar": true, "nearest_neighbours_Å": {"Ga–S": 2.23, "Bi–S": 2.69}, "neighbours": {"Bi": "6 S at 2.69 to 3.01 Å [BiS₆ octahedron, uneven bonds, angles 80 to 109°]", "Ga": "4 S (1 at 2.23, 1 at 2.28 and 2 at 2.36 Å) [GaS₄ tetrahedron, angles 101 to 127°]", "S1": "2 Ga at 2.36 Å (110° apart) and 1 Bi at 2.69 Å", "S2": "1 Ga at 2.28 Å and 3 Bi (2 at 2.84 and 1 at 3.01 Å)", "S3": "1 Ga at 2.23 Å and 2 Bi at 2.77 Å"}, "shortest_distances_of_other_pairs_Å": {"Bi–Ga": 3.55, "Bi–Bi": 3.87, "Ga–Ga": 3.87}, "lowest_mixture_of_other_formulas": [{"formula": "Bi2S3", "space_group": "Pnma", "share_of_atoms": 0.5, "formation_energy_eV_per_atom": -0.454, "structure_is_from": "the Materials Project"}, {"formula": "Ga2S3", "space_group": "Cc", "share_of_atoms": 0.5, "formation_energy_eV_per_atom": -0.816, "structure_is_from": "the Materials Project"}], "energy_above_that_mixture_meV_per_atom": 43}, "structure": {"cell": {"a": 3.872, "b": 21.377, "c": 6.173}, "sites": [["Bi", "4b", 0.25, 0.1625, 0], ["Ga", "4b", 0.25, 0.3874, 0.0495], ["S", "4b", 0.25, 0.0693, 0.7074], ["S", "4b", 0.25, 0.2904, 0.2044], ["S", "4b", 0.25, 0.4103, 0.6973]], "relaxed_in": "r²SCAN+rVV10", "before_relaxation": {"source": "a calculated one from the Alexandria database", "space_group": "Ama2", "cell": {"a": 3.915, "b": 22.986, "c": 6.332}, "sites": [["Bi", "4b", 0.25, 0.1691, 0], ["Ga", "4b", 0.25, 0.377, 0.0545], ["S", "4b", 0.25, 0.0811, 0.7095], ["S", "4b", 0.25, 0.2867, 0.2129], ["S", "4b", 0.25, 0.3963, 0.7055]]}}, "notes_on_the_results": {"notes": ["DFT reaches this structure both by itself and after a learned potential has taken the relaxation's first steps. No distortion of lower symmetry was looked for, except any that an order of spins or orbitals brings, so the crystal may be unstable against one.", "In a separate calculation of its elastic constants at 0 K, a strain lowered the structure's energy, so it came out mechanically unstable. These values are for it undistorted.", "Through its 6 S, Bi shares edges with 2 Bi and 2 Ga, and corners with 4 Bi (Bi–S–Bi 126°) and 3 Ga. Through its 4 S, Ga shares edges with 2 Bi, and corners with 3 Bi and 2 Ga (Ga–S–Ga 110°).", "The strongest bonds, judged by their lengths, form layers, and the shortest contact between those is S–S at 3.54 Å.", "The formation energy is relative to rhombohedral Bi, α-Ga and orthorhombic S₈.", "Learned potentials relaxed some other structures of this formula and put them higher, and DFT didn't calculate them, so one may still be lower.", "No moments survive from a start with parallel spins.", "The band gap is indirect, from a point near k = (0.17, 0, 0) to the zone-boundary point k = (0, 1, 0). The least direct gap lies at the zone-boundary point k = (0, 1, 0). Here k is in the reciprocal axes of the conventional cell."]}, "run_times": {"relaxation_and_ground_state": ["The learned potential PET-MAD, first guess at the structure, which DFT may not use (10 atoms): 10 s on 4 vCPUs (Intel Xeon).", "r²SCAN+rVV10 single point, 3 runs (10 atoms): from 5 s (32 k-points) to 16 s (36 k-points, spin-polarised) on 4 vCPUs (Intel Xeon), summing to 35 s.", "r²SCAN+rVV10 relaxation, 4 runs (10 atoms): from 18 s (36 k-points, 8 steps) to 31 s (144 k-points, 2 steps) on 4 vCPUs, summing to 92 s.", "r²SCAN+rVV10 single point with band energies, 2 runs (10 atoms, 40 k-points): 10 s (bands at 62 k-points) and 15 s (bands at 11 k-points) on 4 vCPUs.", "r²SCAN+rVV10+SOC single point with band energies (10 atoms, 32 k-points, bands at 11 k-points): 28 s on 4 vCPUs (Intel Xeon 6975P-C).", "r²SCAN+rVV10+SOC single point with band energies (10 atoms, 32 k-points, with a search for the band edges over many further k-points): 18 s on 16 vCPUs (Intel Xeon).", "Together these used 17 vCPU-minutes."]}}